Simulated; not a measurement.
{"formula": "SmPd2As2", "space_group": "I4/mmm", "property": "electric field gradients and quadrupole couplings", "method": {"name": "r²SCAN", "program": "our DFT code", "known_error": "In our tests on 74 crystals, 83 quadrupole couplings of various elements lay typically 10% from the measured ones, and within 25% four times in five, though small ones can be far off."}, "notes": ["The gradients are for atoms at rest. Vzz is the tensor's principal value of largest size. A coupling is the size of eQVzz/h, for the isotope's tabulated quadrupole moment Q (Stone, IAEA, INDC(NDS)-0833, 2021).", "In our tests on five metals of lanthanides with 4f in the core, each relaxed in both codes, our DFT code's and VASP's gradients at atoms other than the lanthanide and Pt differed by up to a quarter, and small ones and their asymmetries by more.", "Any hyperfine field from the 4f moments of Sm is left out.", "The remaining notes are on the crystal's structure and ground state.", "A real form can lie above another if it is made at high pressure or temperature. DFT can also misrank two forms, as r²SCAN puts rutile above anatase, and hcp Co above bcc.", "Sm is calculated as trivalent, with its 4f electrons held in the core, so their moment and levels are left out. Its PAW file is pslibrary's, regenerated with an added f projector that was set by agreement with VASP."], "caution": "The crystal's structure or ground state is in some doubt; see the notes after the results.", "structure": {"cell": {"a": 4.232, "c": 10.478}, "sites": [["Sm", "2a", 0, 0, 0], ["Pd", "4d", 0, 0.5, 0.25], ["As", "4e", 0, 0, 0.3823]], "relaxed_in": "r²SCAN", "starting_structure": "a calculated one from the Materials Project"}, "values": {"sites": {"Sm": {"Vzz_1e21_V_per_m2": null}, "Pd": {"Vzz_1e21_V_per_m2": null}, "As": {"Vzz_1e21_V_per_m2": 14.5, "asymmetry": 0.0, "Vzz_axis": "along c (towards a neighbouring As)", "isotope": "75As", "quadrupole_coupling_size_MHz": 109, "highest_NQR_line_MHz": 54.4}}}, "ground_state": {"method": "r²SCAN", "program": "our DFT code", "energy_above_hull_meV_per_atom": 57, "magnetic_order_without_4f_moments": "none"}, "notes_on_the_results": {"notes": ["In 10²¹ V/m², Vzz comes out as −2.25 (asymmetry 0.00) at Sm. That isn't given as a value, since the 4f electrons are frozen as a round shell, which leaves out their own gradient.", "In 10²¹ V/m², Vzz comes out as +1.23 (asymmetry 0.00) at Pd. That isn't given as a value, since it's what is left of large parts that cancel, on which our codes have disagreed.", "By Löwdin's projections, As's p orbital along the axis of Vzz holds 1.02 electrons, and the two across it 1.31 each on average. These counts move charge from anions to cations, so they compare only between sites with like neighbours, and to about 0.03 electron. In our tests such counts followed large changes of a gradient, but not always those of about 10%.", "The remaining notes are on the crystal's structure and ground state.", "Another structure of this formula, one built by analogy with a form of SmNi₂As₂, in space group P4/nmm, lies 9 meV per atom below the crystal."]}, "run_times": {"this_property": ["Our DFT code, r²SCAN single point with electric field gradients, 2 runs (5 atoms): 16 s (1,944 k-points) and 28 s (4,608 k-points) on 4 vCPUs (AMD EPYC).", "Our DFT code, r²SCAN single point (5 atoms, 972 k-points): 13 s on 4 vCPUs (AMD EPYC).", "Together these used 3.8 vCPU-minutes."]}}